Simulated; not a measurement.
{"formula": "ZnCr2Se4", "space_group": "Fd-3m", "property": "relaxed structure and ground state", "method": {"name": "r²SCANh", "program": "dft", "in_general": "The crystal is relaxed with density functional theory in a plane-wave PAW code, using r²SCANh, a hybrid of r²SCAN with a tenth of exact exchange, with spin. DFT starts from a learned potential's guess (PET-MAD or PET-OMat) where that lies near the starting structure, and from the starting structure too where the guess goes far. A few collinear magnetic orders are tried wherever a moment survives, and the relaxation keeps the starting symmetry unless such an order lowers it. All this is at 0 K, for perfectly ordered crystals, without zero-point energy, spin–orbit coupling, a Hubbard U or long-range dispersion forces. Here r²SCAN relaxes each crystal first and searches its magnetic orders. r²SCANh then relaxes it again on a coarser k-mesh, and its energy is corrected to the usual mesh by the change that r²SCAN shows between the two. That leaves an error of about 2 meV per atom in an insulator, and up to 20 in a metal. Where both functionals give a crystal no moments and a gap of over 0.15 eV, and r²SCAN shows that the coarser mesh displaces its structure, that is corrected in the same way."}, "caution": "Some of these results are doubtful; see the notes after them.", "values": {"volume_Å3_per_atom": 20.88, "density_g_per_cm3": 5.51, "formation_energy_eV_per_atom": -0.944, "band_gap_eV": 1.28, "least_direct_gap_eV": 1.42, "magnetic_order": "ferromagnetic", "net_spin_moment_μB_per_formula_unit": 6.0, "largest_atomic_spin_moment_μB": 2.97}, "structure": {"origin_choice": 2, "cell": {"a": 10.536}, "sites": [["Zn", "8a", 0.125, 0.125, 0.125], ["Cr", "16d", 0.5, 0.5, 0.5], ["Se", "32e", 0.2594, 0.2594, 0.2594]], "relaxed_in": "r²SCANh", "starting_structure": "a calculated one from the Materials Project", "before_relaxation": {"space_group": "Fd-3m", "origin_choice": 2, "cell": {"a": 10.542}, "sites": [["Zn", "8a", 0.125, 0.125, 0.125], ["Cr", "16d", 0.5, 0.5, 0.5], ["Se", "32e", 0.2596, 0.2596, 0.2596]]}}, "notes_on_the_results": {"notes": ["Relaxed ZnCr₂Se₄: space group Fd-3m, 14 atoms in the primitive cell, 20.88 Å³ per atom, 5.51 g/cm³", "Neighbours: Zn has 4 Se at 2.45 Å [ZnSe₄ tetrahedron]. Cr has 6 Se at 2.54 Å [CrSe₆ octahedron, angles 85 to 95°]. Se has 1 Zn at 2.45 Å and 3 Cr at 2.54 Å. The shortest Cr–Cr distance is 3.72 Å.", "Formation energy: −0.944 eV per atom, from hcp Zn (space group P6_3/mmc), antiferromagnetic bcc Cr (space group Im-3m) and trigonal Se (space group P3_121).", "Magnetism: ferromagnetic, with a net moment of 6.00 μB per formula unit (μ₀M = 0.478 T). The moments within atomic spheres, whose radii are about 0.4 of each atom's shortest bond and so grow with it, are Cr 2.97, Se −0.10 μB. r²SCAN searched the magnetic orders from six collinear starts, and its best with opposed spins was then relaxed in r²SCANh too. In r²SCANh that lies 9.9 meV per Cr above parallel spins. In r²SCAN itself, the best order with opposed spins lies 9.0 meV per Cr above parallel spins.", "r²SCAN had relaxed the crystal to 20.88 Å³ per atom.", "In our tests HSE06 gave gaps of over 1 eV to several magnetic chalcogenides of V to Ni that may really be metals. So this one's gap may be false too, and its energy and structure are less sure than usual.", "Band gap (r²SCANh): 1.28 eV, from the top of the valence bands at Γ in the majority spin to the bottom of the conduction bands at Γ in the other. The least direct gap within one spin is 1.42 eV, at Γ. On this structure r²SCAN's gap is 0.68 eV, and its least direct gap within one spin is 0.77 eV."], "on_the_method": {"caveats": ["In our tests HSE06 gave gaps of over 1 eV to several magnetic chalcogenides of V to Ni that may really be metals. So this one's gap may be false too, and its energy and structure are less sure than usual."]}}, "run_times": {"this_calculation": ["r²SCAN single point, 11 runs: from 6 s (14 atoms, 4×4×4 k-mesh, light settings) to 33 s (28 atoms, 32 k-points, spin-polarised, light settings) on 4 vCPUs, summing to 3.4 min.", "r²SCAN single point, 3 runs (28 atoms, spin-polarised): from 11 s (32 k-points, light settings) to 29 s (64 k-points) on 16 vCPUs, summing to 56 s.", "r²SCAN relaxation, 2 runs (spin-polarised): 8 s (14 atoms, 4×4×4 k-mesh, 5 steps) and 14 s (28 atoms, 25 k-points, 4 steps) on 16 vCPUs (AMD EPYC).", "r²SCANh single point, 2 runs (14 atoms, spin-polarised): 29 s (3×3×3 k-mesh) and 72 s (32 k-points) on 16 vCPUs (AMD EPYC).", "r²SCANh single point (28 atoms, 16 k-points, spin-polarised): 40 s on 32 vCPUs (AMD EPYC).", "PBEsol+U single point, 12 runs (spin-polarised): from 7 s (14 atoms, 2×2×2 k-mesh) to 19 s (28 atoms, 4 k-points) on 4 vCPUs, summing to 2.3 min.", "PBEsol+U search for the lowest filling of the orbitals, 2 runs (spin-polarised, light settings): 6 s (14 atoms, 2×2×2 k-mesh) and 15 s (28 atoms, 4 k-points) on 4 vCPUs.", "r²SCANh single point (14 atoms, 32 k-points, spin-polarised): 1.9 min on 16 vCPUs (Intel Xeon).", "r²SCANh single point (28 atoms, 16 k-points, spin-polarised): 4.7 min on 32 vCPUs (Intel Xeon).", "r²SCANh relaxation (14 atoms, 32 k-points, spin-polarised, 2 steps): 40 s on 16 vCPUs (AMD EPYC).", "r²SCANh relaxation (28 atoms, 16 k-points, spin-polarised, 3 steps): 99 s on 32 vCPUs (Intel Xeon).", "r²SCAN single point with band energies (14 atoms, 5×5×5 k-mesh, bands at 33 k-points, spin-polarised): 12 s on 16 vCPUs (Intel Xeon).", "r²SCAN single point with band energies (14 atoms, 5×5×5 k-mesh, bands at 2 k-points, spin-polarised): 11 s on 4 vCPUs (Intel Xeon).", "r²SCANh single point with band energies (14 atoms, 3×3×3 k-mesh, bands at 4 k-points, spin-polarised): 44 s on 16 vCPUs (AMD EPYC).", "Together these used 5.9 vCPU-hours."]}}